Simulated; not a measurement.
{"formula": "CoNiPd", "space_group": "I4mm", "property": "relaxed structure and formation energy", "method": {"name": "r²SCAN", "program": "dft", "known_error": "On magnetic metals in our tests, it missed measured formation enthalpies by 0.08 eV per atom and volumes by 2% on average. Its competing phases and elements may have used any of our builds. Put on one zero, their energies agreed within 0.13 meV per atom in nine of ten, but about one magnetic run in fifty ended in another state."}, "notes": ["A learned potential took the relaxation's first steps, and DFT finished it. No distortion of lower symmetry was looked for, except any that an order of spins or orbitals brings, so the crystal may be unstable against one.", "The hull is built from a list of measured and predicted phases of these elements, in the same method. Most of those were relaxed by a learned potential and then loosely by DFT, which in a few left the potential's cell as it was.", "In our tests the cohesive energies of 22 transition metals missed by 0.4 eV per atom on average, and a compound carries its elements' errors in proportion.", "The states at the Fermi level are averaged over about 0.1 eV.", "The formation energy is relative to ferromagnetic fcc Co (lower in r²SCAN than its usual form), ferromagnetic fcc Ni and fcc Pd (ferromagnetic in r²SCAN, unlike the real metal; the moments lower that metal by about 10 meV per Pd atom).", "Our list of phases has no other structure of this formula, so none was compared.", "r²SCAN puts the magnetic metals Cr, Fe and Co too low in energy beside many of their compounds, so one that has been made can seem unstable, most of all where that element is among its competing phases. In our tests, the formation energies of CoSb, Co₂P, Zr₂Co, HfCo₂, FeGe, FeSi and Cr₃Si lay about 0.1 to 0.2 eV per atom above measured ones, but those of Pt's alloys with Cr or Fe (CrPt₃, FePt, FePt₃ and Fe₃Pt) lay about as far below.", "r²SCAN can give a metal moments that are too large, or that the real one lacks, and can choose the wrong order."], "structure": {"cell": {"a": 2.607, "c": 10.763}, "sites": [["Co", "2a", 0, 0, 0], ["Ni", "2a", 0, 0, 0.3507], ["Pd", "2a", 0, 0, 0.6746]], "relaxed_in": "r²SCAN", "before_relaxation": {"source": "a calculated one from the Alexandria database", "space_group": "I4mm", "cell": {"a": 2.635, "c": 10.849}, "sites": [["Co", "2a", 0, 0, 0], ["Ni", "2a", 0, 0, 0.3527], ["Pd", "2a", 0, 0, 0.6746]]}}, "values": {"formation_energy_eV_per_atom": 0.04, "energy_above_hull_meV_per_atom": 65, "cohesive_energy_eV_per_atom": 4.45, "band_gap_eV": 0.0, "states_at_fermi_level_per_eV_per_atom": 0.74, "unenhanced_sommerfeld_coefficient_mJ_per_K2_per_mol_of_atoms": 1.74, "density_g_per_cm3": 10.17, "volume_Å3_per_atom": 12.2, "magnetic_order": "ferromagnetic", "kind_of_order_is_decided_in_this_method": true, "net_moment_μB_per_formula_unit": 3.01, "dimensions_of_bonding": 3, "is_polar": true, "nearest_neighbours_Å": {"Co–Ni": 2.45, "Pd–Pd": 2.61}, "neighbours": {"Co": "4 Ni at 2.45 Å, 4 Co at 2.61 Å and 4 Pd at 2.63 Å [cuboctahedron]", "Ni": "4 Co at 2.45 Å, 4 Ni at 2.61 Å and 4 Pd at 2.64 Å [cuboctahedron]", "Pd": "4 Pd at 2.61 Å, 4 Co at 2.63 Å and 4 Ni at 2.64 Å [cuboctahedron]"}, "lowest_mixture_of_other_formulas": [{"formula": "CoNi", "space_group": "Pmma", "share_of_atoms": 0.518, "formation_energy_eV_per_atom": -0.024, "structure_is_from": "our own calculations"}, {"formula": "Co2NiPd6", "space_group": "Fmmm", "share_of_atoms": 0.333, "formation_energy_eV_per_atom": -0.027, "structure_is_by_analogy": true}, {"formula": "NiPd3", "space_group": "P4/mmm", "share_of_atoms": 0.148, "formation_energy_eV_per_atom": -0.023, "structure_is_by_analogy": true}], "energy_above_that_mixture_meV_per_atom": 65}, "run_times": {"relaxation_and_ground_state": ["The learned potential PET-OMat, first guess at the structure, which DFT may not use (3 atoms): 7 s on 4 vCPUs (Intel Xeon).", "r²SCAN single point, 9 runs: from 5 s (3 atoms, 1,125 k-points, light settings) to 57 s (6 atoms, 1,176 k-points, spin-polarised) on 4 vCPUs (Intel Xeon), summing to 3.5 min.", "r²SCAN single point, 4 runs (spin-polarised, light settings): from 12 s to 30 s (both of those: 12 atoms, 400 k-points) on 16 vCPUs, summing to 94 s.", "r²SCAN relaxation (3 atoms, 1,125 k-points, spin-polarised, 5 steps): 19 s on 4 vCPUs (Intel Xeon).", "r²SCAN relaxation, 3 runs (spin-polarised): from 21 s (6 atoms, 512 k-points, 7 steps) to 33 s (3 atoms, 6,561 k-points, 6 steps) on 16 vCPUs, summing to 84 s.", "r²SCAN single point (6 atoms, 800 k-points, spin-polarised, light settings): 3.0 min on 4 vCPUs (Intel Xeon).", "r²SCAN single point with band energies (3 atoms, 6,561 k-points, bands at 460 k-points, spin-polarised): 31 s on 16 vCPUs (Intel Xeon).", "Together these used 83 vCPU-minutes."]}}